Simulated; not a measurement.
{"formula": "PbTeF6", "space_group": "P2_1/c", "property": "effective masses", "method": {"name": "r²SCAN without spin–orbit coupling or phonons, as the bare bands' conductivity masses, averaged over each edge's carriers at 300 K", "program": "The DFT code and BoltzTraP2 26.3.1", "known_error": "Without spin–orbit coupling, masses in compounds of Tl, Pb, Bi, Po or At can be far off, and in our tests on two lead chalcogenides were about four times the measured ones or more."}, "notes": ["A carrier's mass is the harmonic mean over directions.", "The distance to the next band is the least at one k-point, among the states within 0.1 eV of the edge.", "Spin–orbit coupling on its heavy atoms can change the masses markedly.", "Coordinates of k are in the reciprocal axes of the conventional cell.", "The remaining notes are on the crystal's structure and ground state.", "Without spin–orbit coupling, the gap in r²SCAN of a halide of Tl or Pb is typically about 10% too narrow.", "With spin–orbit coupling a gap in r²SCAN is usually too narrow, so it needn't be nearer the real one than the gap without."], "caution": "The crystal's structure or ground state is in some doubt; see the notes after the results.", "values": {"electron_mass_mₑ": 2.2, "electron_masses_by_direction_mₑ": {"at 9° from a": 1.3, "along b": 2.6, "at 9° from the normal to the ab plane": 3.8}, "electron_density_of_states_mass_mₑ": 4.4, "effective_density_of_conduction_states_at_300_K_per_cm3": 2.3e+20, "conduction_bottom_at": "near k = (0.45, 0.24, −0.25)", "distance_to_the_next_conduction_band_eV": 0.0, "hole_mass_mₑ": 2.5, "hole_masses_by_direction_mₑ": {"at 4° from the normal to the ab plane": 1.9, "along b": 2.2, "at 4° from a": 4.5}, "hole_density_of_states_mass_mₑ": 3.2, "effective_density_of_valence_states_at_300_K_per_cm3": 1.4e+20, "valence_top_at": "zone-boundary point k = (0.5, 0, 0)", "distance_to_the_next_valence_band_eV": 0.0}, "structure": {"cell": {"a": 4.616, "b": 12.815, "c": 8.469, "beta": 101.8}, "sites": [["Pb", "4e", 0.145, 0.0047, 0.3034], ["Te", "4e", 0.4387, 0.7247, 0.5327], ["F", "4e", 0.1803, 0.6034, 0.4621], ["F", "4e", 0.2002, 0.1821, 0.4401], ["F", "4e", 0.244, 0.6888, 0.8367], ["F", "4e", 0.2795, 0.5323, 0.0833], ["F", "4e", 0.3045, 0.1201, 0.8397], ["F", "4e", 0.3822, 0.1726, 0.1333]], "relaxed_in": "r²SCAN", "starting_structure": "a calculated one from the Materials Project"}, "ground_state": {"method": "r²SCAN", "program": "dft", "energy_above_hull_meV_per_atom": 0, "magnetic_order": "none"}, "notes_on_the_results": {"notes": ["The remaining notes are on the crystal's structure and ground state.", "The ground state's band edges weren't searched for again with spin–orbit coupling, so its gap with that may be too wide."]}, "run_times": {"this_property": ["r²SCAN single point with band energies, 6 runs (32 atoms, 20 k-points): from 16 s (bands at 42 k-points) to 65 s (bands at 259 k-points) on 16 vCPUs (AMD EPYC), summing to 4.9 min.", "r²SCAN single point with band energies (32 atoms, 20 k-points, bands at 2 k-points): 22 s on 4 vCPUs (AMD EPYC).", "BoltzTraP2, band interpolation and Boltzmann transport (32 atoms, 10 bands, 704 irreducible k-points): 30 s on 4 vCPUs (AMD EPYC).", "Together these used 81 vCPU-minutes."]}}